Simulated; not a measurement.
{"formula": "CaMnSn2Br8", "space_group": "P2/m", "property": "band gap", "method": {"name": "HSE06, without phonons or spin–orbit coupling, but for the values that name the coupling", "program": "dft", "known_error": "We have no test on such magnets, and in our tests on 44 magnetic insulators of 3d metals HSE06 missed the measured gap by 0.7 eV on average."}, "notes": ["Whether the gap is direct is judged in the zone of the magnetic cell, which is twice as large as the crystal's primitive cell and folds its bands.", "Excitations within a partly filled d shell can absorb light far below this gap.", "That is with the moments along c, and is only an estimate, since a magnet's band edges may be other states in the two methods.", "The remaining notes are on the crystal's structure and ground state.", "r²SCAN+U+rVV10 can choose the wrong magnetic order, or give one to a crystal that really has none."], "values": {"band_gap_eV": 3.26, "gap_type": "direct", "least_direct_gap_eV": 3.26, "band_gap_with_spin_orbit_eV": 3.18, "sizes_of_the_largest_moments_within_atomic_spheres_μB": {"Mn": 4.57}}, "structure": {"cell": {"a": 6.514, "b": 8.42, "c": 6.931, "beta": 90.32}, "sites": [["Ca", "1a", 0, 0, 0], ["Mn", "1b", 0, 0.5, 0], ["Sn", "2l", 0.5, 0.2584, 0.5], ["Br", "2m", 0.2447, 0, 0.6551], ["Br", "2n", 0.2263, 0.5, 0.6733], ["Br", "4o", 0.2387, 0.2652, 0.1444]], "relaxed_in": "r²SCAN+U+rVV10 (U = 1.7 eV on Mn)", "starting_structure": "a calculated one from the Alexandria database"}, "ground_state": {"method": "r²SCAN+U+rVV10", "program": "dft", "energy_above_hull_meV_per_atom": 52, "band_gap_eV": 2.79, "band_gap_with_spin_orbit_eV": 2.71, "magnetic_order": "antiferromagnetic"}, "notes_on_the_results": {"notes": ["The gap with spin–orbit coupling is HSE06's, less the 0.08 eV that the coupling takes from the gap in r²SCAN+U+rVV10 on this structure."]}, "run_times": {"this_property": ["HSE06 single point with band energies (24 atoms, 12 k-points, bands at 6 k-points, spin-polarised): 63 s on 32 vCPUs (Intel Xeon).", "PBEsol+U single point (24 atoms, 5 k-points, spin-polarised): 18 s on 4 vCPUs (Intel Xeon).", "HSE06 single point (24 atoms, 12 k-points, spin-polarised): 33 s on 32 vCPUs (Intel Xeon).", "Together these used 52 vCPU-minutes."]}}